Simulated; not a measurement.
{"step": "HCN* → CN* + H*", "face": "β-Mo₂N(001)", "about": "Part of a network of reactions for the thermal atomic layer deposition of Mo2N on itself. The slab was cut from the crystal at rev-vdW-DF2's lattice (a = 4.244, c = 7.987 Å), and is 10.3 Å thick, with its lowest 67% of atoms held and Mo and N outermost. In rev-vdW-DF2 it had the lowest surface energy of 12 endings with the film's own formula, of 8 low-index faces that aren't polar, each in its smallest cell. In rev-vdW-DF2's tests of this slab with Cl, CO and an adatom, a finer k-mesh than the energies' moved an energy of adsorption by up to 0.03 eV (1.3%), a wider cell (where the site was the same) by 0.01 eV (0.4%), and more held layers by 0.01 eV (0.6%), where the percentages are of those energies' mean size. In rev-vdW-DF2 3.5% of the bulk crystal's phonon modes are imaginary, down to 125i cm⁻¹, so it may distort, though this slab didn't. By that functional's static energies this ending would take up more N wherever the film is stable, so a lone fragment here binds to a face that would probably be partly covered. Vibrations are taken on a rigid slab, so by the reduced mass the stretch of a bond to one of its N, other than H's, can be a quarter or more too low. The film is taken to be this form of the crystal, though it may grow in another, or be amorphous.", "method": "Plane-wave PAW DFT in our DFT code. rev-vdW-DF2 made the structures and vibrations, from starts that learned potentials proposed, and r²SCAN+rVV10, optB88-vdW and RPBE are single points on those structures. optB88-vdW is close kin to rev-vdW-DF2, so their agreement shows little, and RPBE has no dispersion, so it binds large fragments too weakly. A star marks what is adsorbed. Each fragment is alone in its cell on a clean face, where a film that grows is crowded and rough. Energies are electronic, with no zero-point energy unless they say so. The slab is Mo72N36, with its lowest 72 atoms held, in a cell of 1.08 nm² by 25 Å, with a dipole correction. Its k-mesh is 2×2 shifted for structures and 3×3 shifted for energies, which are extrapolated from a Gaussian smearing of 0.2 eV. Each energy had a search for lower electronic states. rev-vdW-DF2's also tested for a magnet, and the other methods have spin only where it found one. Wavenumbers are with the slab held still, so by the reduced mass the stretch of a bond to one of its atoms is too low, by up to about half where that atom is much the lighter. Reactants and products are each at their lowest found, and apart, from runs that aren't among those timed here. Free molecules and solids were relaxed in rev-vdW-DF2 too, in cells and meshes of their own, and each method has one cutoff for them and the slab. Atoms count as bonded within 1.22 times the sum of their covalent radii plus 0.1 Å, and hollows of different stacking aren't told apart.", "search": "The learned potential PET-MAD began 18 scans and 40 guesses with the bonds half made, and refined the lowest, which it also tried at 24 other places. Another learned potential climbed from 32 copies of the lowest tops. DFT tried 2 of the lowest paths, and a lower one may exist. Moves between sites and conformers are taken to be faster than the step. One calculator jumped between all these structures, which is the likely cause of any warning on its trajectory's energy.", "known_errors": ["Against 15 barriers of small molecules on Ru, Rh, Ir and NiAl, derived from measurements (three are those of functionals that match molecular beams, one of them RPBE), the mean absolute error was 0.41 eV (46% of the mean size) in rev-vdW-DF2, 0.50 (55%) in r²SCAN+rVV10, 0.35 (39%) in optB88-vdW and 0.16 (18%) in RPBE. On average rev-vdW-DF2 put the 7 from the gas 0.56 eV (77%) too low, the 5 splittings on the surface 0.29 eV (31%) too low and the 3 recombinations 0.28 eV (22%) too high. In rev-vdW-DF2, 29 differences between them of over 0.2 eV (0.87 on average) were 58% off, and 86% had the right sign. So rev-vdW-DF2 missed our pass mark (0.2 eV and 25%, with differences under 50% off and 85% right in sign). RPBE met it. Trends between faces are barely tested. No measured case had a halogen, a precursor or a large ligand, or was on Mo or a silicide.", "A random 162 steps were searched again on PET-MAD alone, about three times as hard and from another seed. In rev-vdW-DF2 its top was over 0.1 eV lower (about 14% of a typical barrier) in 24, and that much higher in 11. Only 10 of the lower ones were converged saddles that lead to the products, and those were at most 0.5 eV lower.", "As a test of the program alone, VASP made r²SCAN+rVV10 single points on the same structures for 1099 steps of smaller fragments without spin. Its barriers differed from our DFT code's by a mean 0.004 eV (0.6% of their mean size), and by at most 0.03."], "outcome": "The top is a saddle that was converged on DFT's forces, with a negative curvature along its mode. DFT relaxations from its two sides gave the structures before and after it. Those could stop at 0.05 eV/Å, so either may be a shelf and no true minimum.", "top_above_the_reactants_eV": {"rev-vdW-DF2": 0.27, "r²SCAN+rVV10": 0.23, "optB88-vdW": 0.32, "RPBE": 0.28, "range": "0.09 eV, 33% of their mean size (0.09 eV without RPBE)"}, "top_above_the_free_molecule_eV": {"rev-vdW-DF2": -2.13, "r²SCAN+rVV10": -2.32, "optB88-vdW": -1.98, "RPBE": -1.23, "range": "1.09 eV, 57% of their mean size (0.34 eV without RPBE)", "signs": "agree"}, "reaction_energy_eV": {"rev-vdW-DF2": -0.22, "r²SCAN+rVV10": -0.22, "optB88-vdW": -0.14, "RPBE": -0.16, "range": "0.08 eV, 43% of their mean size (0.08 eV without RPBE)", "signs": "agree"}, "rates": {"about": "By transition-state theory, at kT/h over the highest in free energy of the top and the two sides, with no tunnelling, diffusion or count of equivalent paths. Where two fragments meet, a constant is per site, and is to be multiplied by both coverages. The adsorbate's atoms vibrate harmonically on a rigid slab, with imaginary modes and those under 50 cm⁻¹ raised to that, which understates the entropy of what is loosely bound.", "°C": [200, 300, 400], "forward": {"rev-vdW-DF2_zero_point_change_to_the_top_eV": -0.1, "rev-vdW-DF2_prefactor_over_the_top_at_300_°C_per_s": "6.7e+12", "log10_rate_constant_per_s": {"rev-vdW-DF2": [11.0, 11.3, 11.6], "r²SCAN+rVV10": [11.3, 11.6, 11.8], "optB88-vdW": [10.4, 10.9, 11.2], "RPBE": [10.8, 11.2, 11.5], "range": [0.9, 0.7, 0.6], "range_without_RPBE": [0.9, 0.7, 0.6]}}, "backward": {"rev-vdW-DF2_zero_point_change_to_the_top_eV": 0.04, "rev-vdW-DF2_prefactor_over_the_top_at_300_°C_per_s": "5.0e+12", "log10_rate_constant_per_s": {"rev-vdW-DF2": [7.1, 8.1, 8.7], "r²SCAN+rVV10": [7.4, 8.3, 9.0], "optB88-vdW": [7.4, 8.3, 9.0], "RPBE": [7.6, 8.5, 9.1], "range": [0.5, 0.4, 0.4], "range_without_RPBE": [0.3, 0.2, 0.3]}}, "from_the_gas": {"about": "Of an ideal gas that is trapped at every collision, and then either leaves or takes this step, on 15 sites a nm².", "collisions_per_site_and_s_at_10_Pa": [16000.0, 14000.0, 13000.0], "log10_chance_per_collision": {"rev-vdW-DF2": [0.0, 0.0, 0.0], "r²SCAN+rVV10": [0.0, 0.0, 0.0], "optB88-vdW": [0.0, 0.0, 0.0], "RPBE": [0.0, 0.0, 0.0], "range": [0.0, 0.0, 0.0], "range_without_RPBE": [0.0, 0.0, 0.0]}}}, "in_rev-vdW-DF2": {"apart": {"HCN*": "C to 2 Mo; N to 2 Mo", "CN*": "C to 4 Mo; N to 2 Mo", "H*": "H to 4 Mo"}, "along_the_path": {"before": {"eV_against_the_top_on_the_structures_mesh": -0.28, "parting_C1–H2_Å": 1.13, "bonded": "C to 2 Mo; N to 2 Mo"}, "top": {"eV_against_the_top_on_the_structures_mesh": 0.0, "parting_C1–H2_Å": 1.55, "bonded": "C to 4 Mo; H to 1 Mo; N to 2 Mo"}, "after": {"eV_against_the_top_on_the_structures_mesh": -0.29, "parting_C1–H2_Å": 2.5, "bonded": "C to 4 Mo; H to 1 Mo; N to 2 Mo"}}, "at_the_top": {"bonds_to_the_slab_Å": {"C1–Mo(s)": [2.14, 2.15, 2.48, 2.54], "H2–Mo(s)": [1.8], "N3–Mo(s)": [2.12, 2.15]}, "own_bonds_Å": {"C1–N3": 1.3}, "bader_charge_e": -1.29, "bader_charges_e": {"C1": 0.04, "H2": -0.15, "N3": -1.18}, "work_function_eV": {"clean": 4.15, "with_it": 4.45}, "d_band_centre_of_the_bonded_atoms_when_clean_eV": -0.3, "largest_move_of_a_slab_atom_Å": 0.16, "wavenumbers_cm-1": "745i 277 345 373 446 539 795 1318 1588", "structure_Å": "C1 0.00 0.00 0.85; H2 0.89 1.10 1.48; N3 -1.23 -0.02 1.27; Mo(s) -1.79 -1.42 -0.26; Mo(s) 1.16 1.43 -0.27; Mo(s) -1.76 1.40 -0.20; Mo(s) 1.12 -1.46 -0.25"}}, "notes": ["No barrier was sought between the gas and its adsorbed state."], "run_times": ["a search for a fragment's poses with the learned potential PET-MAD (111 atoms): 220 s on 16 vCPUs (AMD EPYC).", "a search for a step's saddles with the learned potential PET-MAD (111 atoms): 768 s on 16 vCPUs (Intel Xeon).", "rev-vdW-DF2 search for a saddle and its ends in our DFT code, with the learned potential PET-MAD choosing the steps (111 atoms): 758 s on 16 vCPUs (AMD EPYC).", "rev-vdW-DF2 relaxation of a slab in our DFT code (108 atoms): 56 s on 16 vCPUs (AMD EPYC).", "rev-vdW-DF2 single point on a slab in our DFT code, with a search for lower electronic states, 3 runs (108 to 111 atoms): 35 to 660 s each on 16 vCPUs (AMD EPYC, Intel Xeon).", "r²SCAN+rVV10 single point on a slab in our DFT code, with a search for lower electronic states, 2 runs (108 to 111 atoms): 193 to 332 s each on 16 vCPUs (AMD EPYC, Intel Xeon).", "optB88-vdW single point on a slab in our DFT code, with a search for lower electronic states, 2 runs (108 to 111 atoms): 247 to 316 s each on 16 vCPUs (Intel Xeon).", "RPBE single point on a slab in our DFT code, with a search for lower electronic states, 2 runs (108 to 111 atoms): 73 to 180 s each on 16 vCPUs (Intel Xeon).", "searches for saddles and their ends with a learned potential, and not DFT (111 atoms): 23 s on one shared H100.", "rev-vdW-DF2 force constants of an adsorbate by finite differences in our DFT code (111 atoms): 378 s on 16 vCPUs (AMD EPYC)."]}